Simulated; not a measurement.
{"formula": "Ti4Ni2O", "space_group": "Fd-3m", "property": "the elastic constants, and the bulk, shear and Young's moduli", "method": {"name": "small strains, starting from the crystal as relaxed in r²SCAN", "program": "our DFT code", "run_in": "r²SCAN", "as_run": ["Our DFT code strained the relaxed crystal, in r²SCAN."], "in_general": "The cell is strained slightly along each independent direction, its atoms are relaxed, and the elastic constants are read from the stresses, in the ground state's own method and magnetic order. The moduli are Hill's means for a dense polycrystal at 0 K. They say how a perfect crystal gives at first, and nothing of when it yields or breaks. Our DFT code, VASP or ABINIT gives the forces and stresses, and our own scripts fit the constants to them. Outside our DFT code they also relax the atoms, and they correct VASP's stress for its cutoff."}, "notes": ["Our DFT code strained the relaxed crystal, in r²SCAN."], "structure": {"origin_choice": 2, "cell": {"a": 11.285}, "sites": [["Ti", "16c", 0, 0, 0], ["Ti", "48f", 0.4416, 0.125, 0.125], ["Ni", "32e", 0.207, 0.207, 0.207], ["O", "16d", 0.5, 0.5, 0.5]], "relaxed_in": "r²SCAN", "starting_structure": "a measured one from the Crystallography Open Database"}, "values": {"bulk_modulus_in_GPa": 170, "shear_modulus_in_GPa": 100, "Young's_modulus_in_GPa": 250}, "notes_on_the_results": {"notes": ["Elastic constants in GPa (atoms relaxed under strains of about 2%): C₁₁ = 300, C₁₂ = 105, C₄₄ = 101.", "A polycrystal, by Hill's mean: bulk modulus 170 GPa, shear modulus 99.7 GPa, Young's modulus 250 GPa, Poisson's ratio 0.26."]}, "run_times": {"this_calculation": ["Our DFT code, r²SCAN relaxation in a fixed cell for the elastic constants, 3 runs (28 atoms, 9×9×9 k-mesh, spin-polarised): from 57 s (1 step) to 27 min (5 steps) on 16 vCPUs, summing to 42 min."]}}